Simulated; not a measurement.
{"material": "amorphous MgAl₂O₄", "defect": "Rh in place of Mg", "method": "These results are calculated by density functional theory, in the hybrid HSE06 unless a key names another functional. The film is modelled by 6 periodic cells, with no surface, which were chosen from 8 for a low energy and a wide gap. First the learned potential PET-MAD-S 1.6 quenched them from the melt at about 60 K/ps, with springs to keep hot anions from pairing. r²SCAN then aged each by keeping whichever of over 100 local disturbances lowered it, and r²SCAN+rVV10 relaxed it to zero stress. Plain r²SCAN then relaxed its atoms once more. Each site is a random Mg atom of a cell. The film only relaxes about the defect, and isn't melted or annealed with it, so an impurity that was there during growth may be bonded otherwise. Our plane-wave PAW DFT code relaxed each charge at fixed volume and spin, first in r²SCAN (500 eV) from distorted starts and from the neighbouring charges' structures, and then in HSE06 (450 eV) from the best of those, at the k-point (¼, ¼, ¼), with Γ too for the band edges. Spin–orbit coupling and zero-point motion are left out. Charged cells have Kumagai and Oba's correction, and vertical levels that of Gake et al., both in our own code, with the film's dielectric constants from perturbation theory in r²SCAN, at Γ in one to three of its cells.", "known_error": "In our tests, mostly on vacancies, H and main-group guests in oxides and nitrides, a site's thermodynamic level in HSE06 moved by 0.05 eV in VASP at the same structures (root mean square), by 0.2 in a cell four times as large, and by 0.2 with 60% more starts, which moved a mean of six sites by 0.1. Most hardly moved, and a few by 1 eV or more. Those starts moved HSE06's vertical levels by 0.4 eV, and formation energies in both HSE06 and r²SCAN by 0.2, apart from two sites in Si₃N₄. Where we compared them, HSE06's gaps of such cells lay from about 1.5 eV under measured ones (SiO₂ and AlN) to about 1 over (Nb₂O₅), so whether a level near an edge is in a real film's gap isn't settled.", "check_against_measurements": "In HSE06, eleven vertical levels in amorphous oxides were 0.9 eV from measured absorption, photoemission and detrapping energies (root mean square), which misses our bar of 0.6, though an absorption also has the attraction that these leave out. The error in a change was 1.2 eV, against 2.1 for predicting none. HSE06's thermodynamic levels in two silicate glasses failed against redox potentials in melts: under 80% of pairs were in order, and changes were worse than predicting none. A melt compensates each charge and these cells don't, and the errors follow the defect's charge, by about 1 eV for each unit.", "definitions": "A level is the Fermi level at which two relaxed charges are equal in energy, whatever barrier lies between them. A vertical level keeps the atoms of its first charge, and has no attraction between electron and hole. Each method's edges are its own highest filled and lowest empty levels of the same cell with nothing added. They can be tail states, and they and the film's own traps can lie on the miscoordinated atoms that a fast quench leaves. U is the level at which a charge gains an electron less that at which it loses one. It is given only at sites where every carrier is on or beside the defect, and the spin on the Rh changes in both steps with no bond between anions made or broken, so its mean needn't be the difference of the mean levels. A carrier counts as spread if under about half of it lies in a sphere of 15 atoms' volume. So small a cell can't hold a shallow, hydrogen-like state. A state with no unpaired electron is spin-restricted. Each method has its own state of each charge, which is the lowest that it found, except that one with a spread carrier has to be 0.7 eV lower to count, and one with a carrier trapped elsewhere 0.5 eV. Charges that weren't tried can be lower, as the film itself can trap further carriers. A bond is any contact within 0.45 Å of the covalent radii's sum that no third atom bridges at over 80°. Formation energies have the Fermi level at the method's own valence edge, and exchange atoms with fcc Rh and hcp Mg. They leave out what the glass itself gained, where undoing the defect shows a gain. If the Rh held all the change, its formal valence would be the charge plus 2. An atom's spin or share is that in its Voronoi cell.", "charges_tried": ["+2", "+1", "0", "−1"], "site": "2 of 6", "place_angstrom": [8.94, 4.28, 4.41], "bonds_of_the_Mg_that_was_there_in_r2scan": "O at 1.99, O at 2.09, O at 2.11, O at 2.18, O at 2.24, O at 2.33 Å", "the_host_cells_atoms_by_number_of_bonds_in_r2scan": {"Al": {"4": 19, "5": 10, "6": 1}, "Mg": {"4": 4, "5": 9, "6": 2}, "O": {"3": 37, "4": 21, "5": 2}}, "structure_before_relaxing_made_from_the_r2scan_host": {"lattice_angstrom": [[10.56, -0.087, -0.079], [-0.087, 10.398, -0.064], [-0.079, -0.064, 10.537]], "positions_angstrom": {"Al1": [5.94, 4.64, 3.95], "Al2": [5.95, 8.76, 10.22], "Al3": [5.32, 10.09, 2.38], "Al4": [1.57, 4.06, 5.1], "Al5": [8.89, 0.0, 6.68], "Al6": [9.71, 3.0, 6.85], "Al7": [7.87, 10.24, 4.1], "Al8": [3.29, 1.62, 6.0], "Al9": [7.21, 6.09, 9.44], "Al10": [3.18, 3.06, 10.16], "Al11": [3.85, 9.22, 8.39], "Al12": [7.29, 5.31, 6.71], "Al13": [7.19, 7.39, 4.43], "Al14": [5.62, 9.8, 5.71], "Al15": [7.66, 0.69, 9.35], "Al16": [1.58, 4.3, 8.34], "Al17": [3.23, 5.03, 2.87], "Al18": [1.91, 7.24, 1.39], "Al19": [8.94, 4.17, 0.92], "Al20": [9.5, 0.74, 1.58], "Al21": [7.02, 2.3, 2.41], "Al22": [2.99, 9.63, 4.07], "Al23": [2.11, 7.1, 7.51], "Al24": [0.29, 9.25, 0.01], "Al25": [0.28, 5.65, 2.69], "Al26": [8.62, 8.23, 8.34], "Al27": [1.85, 6.88, 4.58], "Al28": [1.07, 2.92, 1.7], "Al29": [1.96, 0.83, 8.61], "Al30": [5.17, 1.2, 8.77], "Mg31": [10.23, 6.02, 9.62], "Mg32": [6.69, 2.31, 6.57], "Mg33": [3.83, 2.1, 2.9], "Mg34": [4.25, 4.38, 7.03], "Mg35": [10.3, 2.08, 9.4], "Mg36": [4.41, 6.1, 9.24], "Mg37": [4.57, 6.79, 5.51], "Mg38": [6.35, 3.65, 9.91], "Mg39": [0.56, 1.37, 4.51], "Mg40": [9.75, 6.82, 6.17], "Mg41": [5.39, 6.77, 1.65], "Mg42": [0.98, 9.42, 6.35], "Mg43": [2.75, 0.15, 0.73], "Mg44": [10.33, 8.89, 3.32], "O45": [0.87, 0.31, 9.89], "O46": [1.13, 6.06, 8.43], "O47": [6.85, 2.01, 8.51], "O48": [5.71, 8.7, 1.39], "O49": [0.41, 5.51, 4.59], "O50": [5.92, 5.77, 0.06], "O51": [4.77, 2.57, 9.85], "O52": [8.52, 5.19, 10.15], "O53": [1.61, 4.31, 2.65], "O54": [6.11, 6.34, 3.42], "O55": [0.61, 6.15, 0.96], "O56": [1.29, 9.89, 4.38], "O57": [5.68, 4.97, 5.69], "O58": [5.03, 10.1, 7.43], "O59": [9.62, 1.39, 7.53], "O60": [6.12, 9.73, 3.87], "O61": [10.45, 3.32, 0.46], "O62": [2.68, 2.33, 1.16], "O63": [8.12, 0.9, 2.69], "O64": [4.63, 2.36, 6.94], "O65": [4.52, 8.06, 9.48], "O66": [2.53, 2.45, 4.56], "O67": [10.39, 3.8, 8.21], "O68": [9.96, 8.0, 9.45], "O69": [9.0, 1.08, -0.07], "O70": [9.61, 8.75, 6.77], "O71": [0.25, 1.66, 2.55], "O72": [1.13, 7.42, 6.07], "O73": [-0.03, 3.13, 5.34], "O74": [9.53, 0.26, 4.97], "O75": [7.96, 9.85, 8.13], "O76": [8.36, 6.48, 7.75], "O77": [3.07, 4.66, 9.46], "O78": [8.13, 3.71, 6.42], "O79": [8.14, 6.05, 5.21], "O80": [3.52, 0.34, 9.36], "O81": [7.22, 0.48, 5.85], "O82": [3.3, 7.98, 4.54], "O83": [6.11, 8.03, 5.73], "O84": [5.53, 1.43, 2.25], "O85": [2.94, 5.44, 4.57], "O86": [2.28, 4.03, 6.73], "O87": [1.94, 0.85, 6.87], "O88": [2.26, 8.82, 7.86], "O89": [4.11, 0.25, 5.17], "O90": [1.86, 2.53, 9.07], "O91": [3.5, 10.23, 2.47], "O92": [10.05, 9.51, 1.48], "O93": [7.49, 3.19, 0.99], "O94": [1.05, 7.36, 3.04], "O95": [9.29, 4.79, 2.52], "O96": [6.24, 5.06, 8.22], "O97": [1.91, 8.72, 0.55], "O98": [3.41, 6.4, 1.8], "O99": [7.15, 3.38, 3.81], "O100": [6.13, 0.09, 10.0], "O101": [7.28, 7.84, 9.6], "O102": [3.73, 6.42, 7.29], "O103": [4.6, 3.99, 2.98], "O104": [8.44, 8.5, 3.86], "Rh105": [8.94, 4.28, 4.41]}}, "gap_in_hse06_ev": 5.35, "gap_in_r2scan_ev": 4.29, "levels": [{"charges": "+2/+1", "above_valence_edge_in_hse06_ev": 0.75, "below_conduction_edge_in_hse06_ev": 4.6, "above_valence_edge_in_r2scan_ev": 0.17}, {"charges": "+1/0", "above_valence_edge_in_hse06_ev": 2.5, "below_conduction_edge_in_hse06_ev": 2.85, "above_valence_edge_in_r2scan_ev": 1.82}, {"charges": "0/−1", "above_valence_edge_in_hse06_ev": 3.91, "below_conduction_edge_in_hse06_ev": 1.44, "above_valence_edge_in_r2scan_ev": 3.01}], "vertical_levels": [{"from_charge": "+2", "to_charge": "+1", "above_valence_edge_in_hse06_ev": 1.98, "below_conduction_edge_in_hse06_ev": 3.37}, {"from_charge": "+1", "to_charge": "+2", "above_valence_edge_in_hse06_ev": -0.4, "below_conduction_edge_in_hse06_ev": 5.75, "notes_on_hse06": ["Here it lies within the valence band."]}, {"from_charge": "+1", "to_charge": "0", "above_valence_edge_in_hse06_ev": 4.31, "below_conduction_edge_in_hse06_ev": 1.04}, {"from_charge": "0", "to_charge": "+1", "above_valence_edge_in_hse06_ev": 0.89, "below_conduction_edge_in_hse06_ev": 4.46}, {"from_charge": "0", "to_charge": "−1", "above_valence_edge_in_hse06_ev": 5.74, "below_conduction_edge_in_hse06_ev": -0.39, "notes_on_hse06": ["Here it lies within the conduction band."]}, {"from_charge": "−1", "to_charge": "0", "above_valence_edge_in_hse06_ev": 2.15, "below_conduction_edge_in_hse06_ev": 3.2}], "u_by_charge_in_hse06_ev": {"+1": 1.75, "0": 1.41}, "states_in_hse06": [{"charge": "+2", "unpaired_electrons": 1, "carriers": "on or beside the defect", "lowest_of_the_charges_tried_at_fermi_levels": "below 0.75 eV", "formation_energy_in_r2scan_ev": 4.11, "correction_included_in_hse06_ev": 1.12, "bonds_of_the_added_Rh": "O at 1.95, O at 1.96, O at 2.00, O at 2.04, O at 2.08, O at 2.11 Å", "atoms_with_most_spin": [{"atom": "Rh105", "spin": 0.69}, {"atom": "O73", "spin": 0.11, "from_the_added_atom_angstrom": 2.1, "bonds": "Al at 1.84, Al at 1.92, Mg at 2.11, Rh at 2.11 Å"}, {"atom": "O79", "spin": 0.1, "from_the_added_atom_angstrom": 1.9, "bonds": "Al at 1.95, Rh at 1.95, Mg at 2.15, Al at 2.18 Å"}], "other_minima": [{"uncorrected_energy_over_this_in_hse06_ev": 1.11, "unpaired_electrons": 3}], "unpaired_electrons_tried_in_either_method": [1, 3, 5], "starts": {"HSE06": 2, "r²SCAN": 19}, "largest_force_ev_per_angstrom": 0.049, "relaxed_positions_of_atoms_that_moved_over_0.15_angstrom": {"Al13": [6.96, 7.71, 4.23], "Al27": [2.02, 7.1, 4.6], "Mg40": [9.64, 6.98, 5.89], "O46": [1.23, 6.03, 8.59], "O49": [-0.02, 5.49, 4.69], "O53": [1.45, 4.3, 2.87], "O54": [5.96, 6.45, 3.42], "O55": [0.48, 6.12, 1.06], "O60": [6.24, 9.51, 3.81], "O62": [2.72, 2.55, 1.22], "O76": [8.42, 6.56, 7.48], "O77": [3.24, 4.54, 9.22], "O79": [7.98, 5.95, 5.0], "O82": [3.46, 8.06, 4.53], "O84": [5.59, 1.41, 2.4], "O85": [2.74, 5.49, 4.58]}}, {"charge": "+1", "unpaired_electrons": 0, "carriers": "on or beside the defect", "lowest_of_the_charges_tried_at_fermi_levels": "above 0.75 eV and below 2.50 eV", "formation_energy_in_r2scan_ev": 4.28, "correction_included_in_hse06_ev": 0.36, "bonds_of_the_added_Rh": "O at 2.02, O at 2.02, O at 2.04, O at 2.08, O at 2.10, O at 2.28 Å", "other_minima": [{"uncorrected_energy_over_this_in_hse06_ev": 0.45, "unpaired_electrons": 2}], "unpaired_electrons_tried_in_either_method": [0, 2, 4], "starts": {"HSE06": 2, "r²SCAN": 15}, "largest_force_ev_per_angstrom": 0.029, "relaxed_positions_of_atoms_that_moved_over_0.15_angstrom": {"Al13": [7.07, 7.51, 4.33], "Al27": [2.0, 7.08, 4.59], "Mg40": [9.72, 6.83, 6.02], "O49": [0.03, 5.44, 4.72], "O53": [1.47, 4.3, 2.82], "O62": [2.7, 2.49, 1.19], "O77": [3.2, 4.58, 9.27], "O79": [7.98, 6.07, 5.09], "O82": [3.45, 8.06, 4.53], "O85": [2.75, 5.49, 4.57]}}, {"charge": "0", "unpaired_electrons": 1, "carriers": "on or beside the defect", "lowest_of_the_charges_tried_at_fermi_levels": "above 2.50 eV and below 3.91 eV", "formation_energy_in_r2scan_ev": 6.1, "bonds_of_the_added_Rh": "O at 2.02, O at 2.08, O at 2.18, O at 2.19, O at 2.30 Å", "atoms_with_most_spin": [{"atom": "Rh105", "spin": 0.83}], "other_minima": [{"uncorrected_energy_over_this_in_hse06_ev": 0.3, "unpaired_electrons": 3}], "unpaired_electrons_tried_in_either_method": [1, 3], "starts": {"HSE06": 2, "r²SCAN": 13}, "largest_force_ev_per_angstrom": 0.041, "relaxed_positions_of_atoms_that_moved_over_0.15_angstrom": {"O49": [0.17, 5.36, 4.64], "O73": [0.17, 2.94, 5.48], "O79": [8.03, 6.22, 5.28], "Rh105": [8.81, 4.27, 4.34]}}, {"charge": "−1", "unpaired_electrons": 2, "carriers": "on or beside the defect", "lowest_of_the_charges_tried_at_fermi_levels": "above 3.91 eV", "formation_energy_in_r2scan_ev": 9.11, "correction_included_in_hse06_ev": 0.05, "bonds_of_the_added_Rh": "O at 2.15, O at 2.27, O at 2.31, O at 2.31 Å", "atoms_with_most_spin": [{"atom": "Rh105", "spin": 1.71}], "other_minima": [{"uncorrected_energy_over_this_in_hse06_ev": 0.26, "unpaired_electrons": 0}], "unpaired_electrons_tried_in_either_method": [0, 2, 4], "starts": {"HSE06": 2, "r²SCAN": 13}, "largest_force_ev_per_angstrom": 0.017, "relaxed_positions_of_atoms_that_moved_over_0.15_angstrom": {"O73": [0.18, 3.02, 5.47], "O79": [8.09, 6.21, 5.36], "O84": [5.48, 1.36, 2.13], "O93": [7.45, 3.22, 1.14], "O95": [9.28, 4.98, 2.41], "O99": [6.75, 2.98, 4.06], "Rh105": [8.66, 4.26, 4.34]}}]}